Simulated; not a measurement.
{"material": "Pbcn Mo₂C(010) on Im-3m Ta(110)", "family": "joints between two conductors", "design": {"substrate": "Ta", "film": "Mo2C", "fit": 1}, "method": "One abrupt interface between two stoichiometric slabs in vacuum, at 0 K, with the film strained to the substrate. Each crystal was relaxed beforehand in r²SCAN+rVV10 in VASP. The learned potential PET-MAD ranked its faces and endings, and with D3 chose the arrangement, and but for a ferromagnet set the film's thinning and inner displacements and each slab's far face, which DFT holds as they are. r²SCAN+rVV10 in our DFT code (PAW, 480 eV, dipole correction) relaxed up to 6 Å on each side of the interface, and the same atoms of each slab alone, for up to three pairs of endings. The values are those of the pair with the highest work of separation less what its two cuts cost in the potential.", "check_against_measurements": {"summary": "The works were compared with published values for 30 pairs. The 6 pairs of solid elements, whose values rest on estimated surface energies, were 0.27 J/m² off (root mean square), but the 24 of a metal on a carbide, nitride or boride, mostly measured as liquid drops and then raised by 28% (the median by which the solid metals' calculated surface energies exceed their liquids' measured surface tensions), were 1.3 J/m² too high on average, and their differences hardly beat predicting none (1.15 against 1.26 J/m²). The work functions of 41 faces, nearly all of elements, were 0.31 eV off, and 0.11 eV too low on average. Works between other compounds, and the distance, are unchecked. About a fifth of the library was added after this comparison: most of its magnets, ordered alloys and semimetals, every crystal of over 24 atoms, and those with Pr, Nd or a noble gas.", "properties": {"work of separation": {"bar": "missed, with an error in a change of 1.18 J/m², against a bar of 0.45 and 1.44 for predicting no change", "least_change_taken_as_resolved": "1.45 J/m²"}, "contact potential": {"bar": "missed, with an error in a change of 0.41 eV, against a bar of 0.30 and 0.82 for predicting no change", "least_change_taken_as_resolved": "0.45 eV"}}}, "known_limit": "Where a line on other endings gives only their values, their warnings weren't printed. Such an ending may have a field, charge in its bands, next to no gap or rearranged atoms, as about half of those in a test of junctions did.", "warnings": ["Nothing tests whether the two crystals would react, or whether this interface could be grown. Other faces, endings or oxygen contents can give very different values."], "substrate": {"formula": "Ta", "space_group": "Im-3m", "lattice_lengths_A": [3.294, 3.294, 3.294], "face": "(110)", "cells_in_the_ending": 1, "outer_planes_before_relaxing": "Ta, Ta at 2.3 Å", "bare_work_function_eV": 4.97}, "film": {"formula": "Mo2C", "space_group": "Pbcn", "lattice_lengths_A": [4.721, 6.046, 5.207], "face": "(010)", "cells_in_the_ending": 1, "outer_planes_before_relaxing": "Mo₂C, Mo₂C at 1.5 Å", "bare_work_function_eV": 4.43}, "fit": "3 cells of Mo₂C(010) on 10 of Ta(110), with [10-1] along [3-31], in 76.7 Å² and 122 atoms; the film is strained by +3.3% and +0.7% in the plane and −1.9% along its normal", "values": {"work_of_separation_J_per_m2": 5.14, "shortest_distance_across_A": 2.11, "contact_potential_eV": -0.54}, "standard_errors": {"work_of_separation_J_per_m2": 0.1, "contact_potential_eV": 0.13, "shortest_distance_across_A": 0.01}, "definitions": {"work_of_separation_J_per_m2": "The energy to part the interface into two relaxed slabs, with the film still strained.", "shortest_distance_across_A": "The shortest distance between an atom of the substrate and one of the film.", "contact_potential_eV": "The film's work function less the substrate's, on the bare faces that join.", "standard_errors": "Rough allowances for tied endings, a field in a slab or charge in r²SCAN's bands. They aren't statistical, and leave out the method's own error."}, "search": ["the learned potential PET-MAD, with D3's dispersion, relaxed 32 placings of 2 pairs of endings, and has a work of separation of 5.28 J/m² for this one", "Mo₂C ends, before relaxing and in one cell of its face, in Mo₂C, Mo₂C at 1.5 Å"], "other_endings": ["in the same DFT with Mo₂C ending in another arrangement of the same planes, which ranks 0.11 J/m² behind: contact potential −0.80 eV and work of separation 4.93 J/m²", "another pair of endings ties with the first, in this ranking or in the potential's alone, so its values could have come first"], "bonding": "shortest distance across 2.11 Å (C–Ta, the film's atom first); contacts within 1.17 times their covalent radii and 0.7 Å of both atoms' shortest: C–Ta 5.2 per nm² at 2.11–2.25 Å, Mo–Ta 18.2 per nm² at 2.54–3.23 Å", "structure": {"cell_A": [[-4.755, 5.379, 0.0], [-9.509, -5.379, 0.0], [0.0, 0.0, 35.84]], "symbols": "Ta Ta Ta Ta Ta Ta Ta Ta Ta Ta Ta Ta Ta Ta Ta Ta Ta Ta Ta Ta Ta Ta Ta Ta Ta Ta Ta Ta Ta Ta Ta Ta Ta Ta Ta Ta Ta Ta Ta Ta Ta Ta Ta Ta Ta Ta Ta Ta Ta Ta Mo Mo C C Mo Mo Mo Mo C C Mo Mo Mo Mo C C Mo Mo Mo Mo C C Mo Mo Mo Mo C C Mo Mo Mo Mo C C Mo Mo Mo Mo C C Mo Mo Mo Mo C C Mo Mo Mo Mo C C Mo Mo Mo Mo C C Mo Mo Mo Mo C C Mo Mo Mo Mo C C Mo Mo", "substrate_atoms": 50, "positions_from_the_learned_potential_A": [[-10.46, -2.69, 7.09], [-9.51, -1.35, 9.29], [-10.46, -2.69, 11.66], [-9.53, -1.35, 13.99], [-10.47, -2.57, 16.58], [-11.41, -0.0, 7.09], [-10.46, 1.34, 9.29], [-11.41, 0.0, 11.66], [-10.43, 1.38, 13.99], [-11.42, -0.02, 16.09], [-7.61, -2.69, 7.09], [-6.66, -1.35, 9.29], [-7.61, -2.69, 11.66], [-6.69, -1.34, 14.0], [-7.64, -2.79, 16.4], [-8.56, -0.0, 7.09], [-7.61, 1.34, 9.29], [-8.56, 0.0, 11.66], [-7.57, 1.34, 14.0], [-8.54, 0.07, 16.22], [-9.51, 2.69, 7.09], [-3.8, -1.35, 9.29], [-4.75, -2.69, 11.66], [-3.83, -1.39, 13.99], [-9.51, 2.68, 16.51], [-5.7, -0.0, 7.09], [-4.75, 1.34, 9.29], [-5.71, 0.0, 11.66], [-4.73, 1.35, 14.0], [-5.72, -0.09, 16.23], [-6.66, 2.69, 7.09], [-5.71, 4.03, 9.29], [-6.66, 2.69, 11.66], [-5.72, 4.03, 13.96], [-6.61, 2.78, 16.4], [-2.85, -0.0, 7.09], [-1.9, 1.34, 9.29], [-2.85, 0.0, 11.66], [-1.86, 1.37, 14.0], [-2.84, 0.01, 16.1], [-3.8, 2.69, 7.09], [-12.36, -1.35, 9.29], [-3.8, 2.69, 11.66], [-12.41, -1.38, 13.99], [-3.78, 2.57, 16.57], [-4.75, 5.38, 7.09], [-8.56, -4.04, 9.29], [-9.51, -5.38, 11.66], [-8.54, -4.04, 13.96], [-4.75, 5.37, 16.23], [-6.18, -1.77, 28.55], [-8.07, -3.62, 28.55], [-11.88, -0.0, 28.75], [-9.5, 2.69, 27.3], [-10.7, 0.94, 27.21], [-13.05, -0.95, 27.21], [-8.29, -3.62, 25.79], [-5.95, -1.76, 25.79], [-9.5, -0.0, 25.75], [-7.12, -2.69, 24.28], [-13.08, -0.94, 24.27], [-10.67, 0.94, 24.28], [-5.91, -1.75, 22.84], [-8.31, -3.63, 22.8], [-11.87, -0.01, 22.83], [-9.5, 2.69, 21.39], [-10.71, 0.92, 21.32], [-13.08, -0.91, 21.34], [-8.3, -3.59, 19.82], [-5.91, -1.75, 19.93], [-9.49, -0.03, 19.88], [-6.91, -2.62, 18.35], [-12.82, -0.78, 18.47], [-10.74, 0.91, 18.47], [-10.93, -1.77, 28.55], [-3.32, 1.76, 28.55], [-2.37, -0.0, 28.75], [-9.5, -2.69, 27.3], [-1.19, 0.94, 27.21], [-3.54, -0.95, 27.21], [-3.54, 1.76, 25.79], [-10.71, -1.76, 25.79], [-14.25, -0.0, 25.75], [-11.88, -2.69, 24.28], [-3.57, -0.94, 24.27], [-1.16, 0.94, 24.28], [-10.68, -1.77, 22.79], [-3.55, 1.77, 22.79], [-2.37, 0.01, 22.83], [-9.49, -2.71, 21.32], [-1.15, 0.91, 21.34], [-3.53, -0.92, 21.33], [-3.58, 1.79, 19.82], [-10.66, -1.8, 19.82], [-14.25, -0.0, 19.8], [-11.88, -2.69, 18.31], [-3.5, -0.93, 18.47], [-1.42, 0.78, 18.47], [-6.18, 3.61, 28.55], [-8.07, 1.76, 28.55], [-7.12, -0.0, 28.75], [-4.74, 2.69, 27.3], [-5.94, 0.94, 27.21], [-8.29, -0.95, 27.21], [-8.29, 1.76, 25.79], [-5.95, 3.62, 25.79], [-4.74, -0.0, 25.75], [-7.12, 2.69, 24.28], [-8.32, -0.94, 24.27], [-5.92, 0.94, 24.28], [-5.92, 3.63, 22.8], [-8.32, 1.75, 22.84], [-7.12, 0.0, 22.84], [-4.75, 2.71, 21.32], [-5.94, 0.95, 21.36], [-8.29, -0.95, 21.36], [-8.33, 1.74, 19.94], [-5.93, 3.58, 19.81], [-4.75, 0.02, 19.88], [-7.34, 2.61, 18.35], [-8.16, -0.95, 18.56], [-6.08, 0.95, 18.56]], "relaxed_positions_A": [[-10.46, -2.69, 7.09], [-9.51, -1.35, 9.29], [-10.46, -2.69, 11.66], [-9.52, -1.37, 13.96], [-10.46, -2.57, 16.54], [-11.41, -0.0, 7.09], [-10.46, 1.34, 9.29], [-11.41, 0.0, 11.66], [-10.44, 1.38, 13.96], [-11.43, -0.03, 16.11], [-7.61, -2.69, 7.09], [-6.66, -1.35, 9.29], [-7.61, -2.69, 11.66], [-6.69, -1.35, 13.96], [-7.63, -2.79, 16.35], [-8.56, -0.0, 7.09], [-7.61, 1.34, 9.29], [-8.56, 0.0, 11.66], [-7.58, 1.35, 13.96], [-8.56, 0.06, 16.23], [-9.51, 2.69, 7.09], [-3.8, -1.35, 9.29], [-4.75, -2.69, 11.66], [-3.82, -1.38, 13.96], [-9.51, 2.69, 16.46], [-5.7, -0.0, 7.09], [-4.75, 1.34, 9.29], [-5.71, 0.0, 11.66], [-4.74, 1.37, 13.96], [-5.7, -0.06, 16.22], [-6.66, 2.69, 7.09], [-5.71, 4.03, 9.29], [-6.66, 2.69, 11.66], [-5.71, 4.03, 13.94], [-6.63, 2.79, 16.35], [-2.85, -0.0, 7.09], [-1.9, 1.34, 9.29], [-2.85, 0.0, 11.66], [-1.87, 1.37, 13.97], [-2.83, 0.03, 16.11], [-3.8, 2.69, 7.09], [-12.36, -1.35, 9.29], [-3.8, 2.69, 11.66], [-12.4, -1.37, 13.97], [-3.8, 2.57, 16.54], [-4.75, 5.38, 7.09], [-8.56, -4.04, 9.29], [-9.51, -5.38, 11.66], [-8.55, -4.03, 13.94], [-4.75, 5.38, 16.29], [-6.18, -1.77, 28.59], [-8.07, -3.62, 28.59], [-11.88, -0.01, 28.79], [-9.5, 2.68, 27.33], [-10.7, 0.94, 27.25], [-13.05, -0.95, 27.24], [-8.29, -3.63, 25.82], [-5.95, -1.76, 25.83], [-9.5, -0.0, 25.79], [-7.12, -2.69, 24.31], [-13.08, -0.94, 24.31], [-10.67, 0.94, 24.31], [-5.94, -1.77, 22.83], [-8.3, -3.61, 22.8], [-11.87, -0.0, 22.86], [-9.5, 2.69, 21.37], [-10.7, 0.92, 21.35], [-13.09, -0.93, 21.36], [-8.34, -3.57, 19.78], [-5.9, -1.75, 19.89], [-9.51, -0.01, 19.89], [-6.96, -2.62, 18.34], [-12.84, -0.79, 18.47], [-10.74, 0.93, 18.42], [-10.93, -1.77, 28.59], [-3.32, 1.75, 28.59], [-2.37, -0.01, 28.79], [-9.5, -2.69, 27.33], [-1.19, 0.94, 27.25], [-3.54, -0.95, 27.24], [-3.54, 1.75, 25.82], [-10.71, -1.76, 25.83], [-14.25, -0.0, 25.79], [-11.88, -2.69, 24.31], [-3.57, -0.94, 24.31], [-1.16, 0.94, 24.31], [-10.71, -1.78, 22.79], [-3.53, 1.77, 22.8], [-2.36, -0.0, 22.86], [-9.5, -2.69, 21.32], [-1.15, 0.93, 21.36], [-3.54, -0.93, 21.36], [-3.56, 1.77, 19.81], [-10.68, -1.78, 19.81], [-14.25, -0.0, 19.84], [-11.88, -2.7, 18.26], [-3.5, -0.94, 18.43], [-1.4, 0.78, 18.48], [-6.18, 3.61, 28.59], [-8.07, 1.75, 28.59], [-7.12, -0.01, 28.79], [-4.74, 2.68, 27.33], [-5.94, 0.94, 27.25], [-8.29, -0.95, 27.24], [-8.29, 1.75, 25.82], [-5.95, 3.62, 25.83], [-4.74, -0.0, 25.79], [-7.12, 2.69, 24.31], [-8.33, -0.94, 24.31], [-5.92, 0.94, 24.31], [-5.94, 3.61, 22.8], [-8.3, 1.77, 22.83], [-7.12, -0.0, 22.87], [-4.74, 2.69, 21.32], [-5.93, 0.95, 21.38], [-8.31, -0.96, 21.37], [-8.34, 1.74, 19.9], [-5.89, 3.56, 19.78], [-4.73, 0.0, 19.89], [-7.28, 2.61, 18.34], [-8.16, -0.91, 18.54], [-6.08, 0.91, 18.54]], "largest_force_eV_per_A": 0.067}, "run_times": ["structure search with the learned potential PET-MAD and D3 (122 atoms): 195 s on 16 vCPUs (AMD EPYC).", "r²SCAN+rVV10 relaxation of a slab in our DFT code, 5 runs (50 to 122 atoms): 77 to 575 s each on 16 vCPUs (AMD EPYC, Intel Xeon).", "r²SCAN+rVV10 single point of a slab in our DFT code, 2 runs (122 atoms): 190 to 300 s each on 60 vCPUs (AMD EPYC).", "r²SCAN+rVV10 single point of a slab in our DFT code, 3 runs (50 to 72 atoms): 66 to 73 s each on 16 vCPUs (AMD EPYC)."]}